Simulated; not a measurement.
{"formula": "Ag5SF5", "space_group": "C2/m", "property": "relaxed structure and formation energy", "method": {"name": "r²SCAN", "program": "dft", "known_error": "On oxides and halides in our tests, it missed measured formation enthalpies by 0.07 eV per atom and volumes by 1% on average. Its competing phases and elements may have used any of our builds. Put on one zero, their energies agreed within 0.13 meV per atom in nine of ten, but about one magnetic run in fifty ended in another state."}, "notes": ["The hull is built from a list of measured and predicted phases of these elements, in the same method. Most of those were relaxed by a learned potential and then loosely by DFT, which in a few left the potential's cell as it was.", "In our tests the cohesive energies of 22 transition metals missed by 0.4 eV per atom on average, and a compound carries its elements' errors in proportion.", "The states at the Fermi level are averaged over about 0.1 eV.", "A label such as Ag1 counts that element's sites, in the structure's order.", "The formation energy is relative to fcc Ag, orthorhombic S₈ and F₂ molecules.", "Our list of phases has no other structure of this formula, so none was compared."], "values": {"formation_energy_eV_per_atom": -1.036, "energy_above_hull_meV_per_atom": 57, "cohesive_energy_eV_per_atom": 3.01, "band_gap_eV": 0.0, "states_at_fermi_level_per_eV_per_atom": 0.43, "unenhanced_sommerfeld_coefficient_mJ_per_K2_per_mol_of_atoms": 1.03, "density_g_per_cm3": 6.26, "volume_Å3_per_atom": 16.07, "magnetic_order": "none", "dimensions_of_bonding": 3, "is_polar": false, "nearest_neighbours_Å": {"Ag–F": 2.22, "Ag–S": 2.41}, "neighbours": {"Ag1": "2 S at 2.43 Å and 4 F (2 at 2.54 and 2 at 2.80 Å)", "Ag2 and Ag3": "5 F at 2.22 to 2.49 Å and 1 S at 2.41 to 2.43 Å [AgF₅S octahedron, uneven bonds, angles 82 to 99°]", "S": "6 Ag (2 at 2.41 and 4 at 2.43 Å)", "F1": "4 Ag (2 at 2.36 and 2 at 2.37 Å)", "F2": "5 Ag (2 at 2.42, 2 at 2.46 and 1 at 2.54 Å)", "F3": "5 Ag (4 at 2.22 to 2.49 and 1 at 2.80 Å)"}, "shortest_distances_of_other_pairs_Å": {"Ag–Ag": 3.25}, "lowest_mixture_of_other_formulas": [{"formula": "Ag2F", "space_group": "P-3m1", "share_of_atoms": 0.421, "formation_energy_eV_per_atom": -0.847, "structure_is_from": "the Materials Project"}, {"formula": "Ag3SF2", "space_group": "Immm", "share_of_atoms": 0.347, "formation_energy_eV_per_atom": -0.845, "structure_is_from": "Alexandria"}, {"formula": "SF6", "space_group": "P-3m1", "share_of_atoms": 0.231, "formation_energy_eV_per_atom": -1.915, "structure_is_from": "the Materials Project"}], "energy_above_that_mixture_meV_per_atom": 57}, "structure": {"cell": {"a": 10.863, "b": 4.87, "c": 7.015, "beta": 107.76}, "sites": [["Ag", "2a", 0, 0, 0], ["Ag", "4i", 0.3425, 0, 0.6693], ["Ag", "4i", 0.3436, 0, 0.1801], ["S", "2b", 0, 0.5, 0], ["F", "2d", 0, 0.5, 0.5], ["F", "4i", 0.1851, 0, 0.8506], ["F", "4i", 0.2055, 0, 0.3568]], "relaxed_in": "r²SCAN", "before_relaxation": {"source": "a calculated one from the Alexandria database", "space_group": "C2/m", "cell": {"a": 11.211, "b": 4.941, "c": 7.09, "beta": 107.67}, "sites": [["Ag", "2a", 0, 0, 0], ["Ag", "4i", 0.3428, 0, 0.672], ["Ag", "4i", 0.3471, 0, 0.1809], ["S", "2b", 0, 0.5, 0], ["F", "2d", 0, 0.5, 0.5], ["F", "4i", 0.187, 0, 0.8591], ["F", "4i", 0.2101, 0, 0.3566]]}}, "notes_on_the_results": {"notes": ["DFT reaches this structure both by itself and after a learned potential has taken the relaxation's first steps. No distortion of lower symmetry was looked for, except any that an order of spins or orbitals brings, so the crystal may be unstable against one.", "Through its 2 S and 4 F, Ag1 shares edges with 10 Ag, and corners with 6 Ag (Ag–S/F–Ag 170 to 180°). Through its 1 S and 5 F, Ag2 shares edges with 9 Ag, and corners with 6 Ag (Ag–F/S–Ag 157 to 180°). Through its 1 S and 5 F, Ag3 shares edges with 10 Ag, and corners with 4 Ag (Ag–F/S–Ag 165 to 180°).", "No lower state came from starting with parallel or opposed spins."]}, "run_times": {"relaxation_and_ground_state": ["The learned potential PET-MAD, first guess at the structure, which DFT may not use (11 atoms): 10 s on 4 vCPUs (AMD EPYC).", "r²SCAN single point, 16 runs (11 atoms): from 9 s (108 k-points, light settings) to 28 s (108 k-points, spin-polarised, light settings) on 4 vCPUs (AMD EPYC), summing to 5.2 min.", "r²SCAN single point, 5 runs: from 7 s to 13 s (both of those: 22 atoms, 60 k-points, spin-polarised, light settings) on 16 vCPUs (AMD EPYC), summing to 49 s.", "r²SCAN relaxation, 2 runs (11 atoms): 8 s (96 k-points, 5 steps) and 16 s (240 k-points, 9 steps) on 16 vCPUs (AMD EPYC).", "r²SCAN single point with band energies (11 atoms, 240 k-points, bands at 369 k-points): 19 s on 16 vCPUs (AMD EPYC).", "Together these used 46 vCPU-minutes."]}}